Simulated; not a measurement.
{"formula": "La2ScAg", "space_group": "Imm2", "property": "relaxed structure and formation energy", "method": {"name": "r²SCAN", "program": "dft", "known_error": "On alloys and other crystals with few anions or none in our tests, it missed measured formation enthalpies by 0.05 eV per atom and volumes by 1.5% on average. Its competing phases and elements may have used any of our builds. Put on one zero, their energies agreed within 0.13 meV per atom in nine of ten, but about one magnetic run in fifty ended in another state."}, "notes": ["A learned potential took the relaxation's first steps, and DFT finished it. No distortion of lower symmetry was looked for, except any that an order of spins or orbitals brings, so the crystal may be unstable against one.", "The hull is built from a list of measured and predicted phases of these elements, in the same method. Most of those were relaxed by a learned potential and then loosely by DFT, which in a few left the potential's cell as it was.", "In our tests the cohesive energies of 22 transition metals missed by 0.4 eV per atom on average, and a compound carries its elements' errors in proportion.", "The states at the Fermi level are averaged over about 0.1 eV.", "A label such as La1 counts that element's sites, in the structure's order.", "The formation energy is relative to double hcp La, hcp Sc (ferromagnetic in r²SCAN, unlike the real metal; the moments lower that metal by about 40 meV per Sc atom) and fcc Ag.", "Our list of phases has no other structure of this formula, so none was compared."], "structure": {"cell": {"a": 3.71, "b": 5.483, "c": 11.455}, "sites": [["La", "2a", 0, 0, 0], ["La", "2b", 0, 0.5, 0.2134], ["Sc", "2a", 0, 0, 0.4292], ["Ag", "2b", 0, 0.5, 0.7436]], "relaxed_in": "r²SCAN", "before_relaxation": {"source": "a calculated one from the Alexandria database", "space_group": "Imm2", "cell": {"a": 3.682, "b": 5.548, "c": 11.313}, "sites": [["La", "2a", 0, 0, 0], ["La", "2b", 0, 0.5, 0.2187], ["Sc", "2a", 0, 0, 0.4396], ["Ag", "2b", 0, 0.5, 0.7451]]}}, "values": {"formation_energy_eV_per_atom": -0.085, "energy_above_hull_meV_per_atom": 56, "cohesive_energy_eV_per_atom": 3.78, "band_gap_eV": 0.0, "states_at_fermi_level_per_eV_per_atom": 1.23, "unenhanced_sommerfeld_coefficient_mJ_per_K2_per_mol_of_atoms": 2.9, "density_g_per_cm3": 6.14, "volume_Å3_per_atom": 29.13, "magnetic_order": "none", "dimensions_of_bonding": 3, "is_polar": true, "nearest_neighbours_Å": {"Sc–Ag": 2.82, "La–Ag": 3.33}, "neighbours": {"La1": "2 Ag at 3.35 Å, 4 Sc at 3.41 Å and 6 La (2 at 3.67, 2 at 3.71 and 2 at 3.77 Å)", "La2": "4 Ag at 3.33 Å, 6 La (2 at 3.67, 2 at 3.71 and 2 at 3.77 Å) and 4 Sc (2 at 3.69 and 2 at 3.75 Å)", "Sc": "2 Ag at 2.82 Å (82° apart), 8 La (4 at 3.41, 2 at 3.69 and 2 at 3.75 Å) and 2 Sc at 3.71 Å [distorted anticuboctahedron]", "Ag": "2 Sc at 2.82 Å (82° apart) and 6 La (4 at 3.33 and 2 at 3.35 Å)"}, "shortest_distances_of_other_pairs_Å": {"Ag–Ag": 3.71}, "energy_above_that_mixture_meV_per_atom": 56}, "notes_on_the_results": {"notes": ["No lower state came from starting with parallel or opposed spins. The first, coarse run had moments, which died in the relaxation."]}, "run_times": {"relaxation_and_ground_state": ["The learned potential PET-MAD, first guess at the structure, which DFT may not use (4 atoms): 13 s on 4 vCPUs (AMD EPYC).", "r²SCAN single point, 13 runs: from 12 s (4 atoms, 400 k-points, light settings) to 82 s (8 atoms, 160 k-points, spin-polarised, light settings) on 4 vCPUs (Intel Xeon), summing to 6.9 min.", "r²SCAN single point, 4 runs (8 atoms, spin-polarised, light settings): from 15 s (200 k-points) to 78 s (240 k-points) on 16 vCPUs, summing to 2.9 min.", "r²SCAN relaxation, 3 runs (4 atoms): from 21 s (1,728 k-points, 5 steps) to 42 s (432 k-points, spin-polarised, 6 steps) on 16 vCPUs, summing to 88 s.", "r²SCAN single point with band energies (4 atoms, 432 k-points, bands at 307 k-points): 36 s on 4 vCPUs (Intel Xeon).", "Together these used 1.7 vCPU-hours."]}}